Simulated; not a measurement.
{"formula": "Ba3PdIn3", "space_group": "C2/m", "property": "Bader charges", "method": {"name": "r²SCAN, with Bader's analysis of the density", "program": "our DFT code", "known_error": "In our tests on over 100 crystals, our DFT code's and VASP's mean charges of an element differed by 0.01 e in the median, and by about 0.3 e at most, in perchlorates, where our DFT code's match a calculation with all the electrons."}, "notes": ["Sites are numbered by element in the order of the structure's list, and are given only where an element's atoms differ by 0.05 e or more.", "A Bader charge is not an oxidation state: in a salt it's usually smaller, and in an alloy it also counts how the atoms share the space.", "Our own script averages the atoms' charges, and gives any maximum of the density on a bond between two like atoms of a non-metal or metalloid to those atoms.", "Electrons between the atoms, as in an electride, count as an atom's unless the density has a maximum there."], "structure": {"cell": {"a": 13.247, "b": 4.475, "c": 17.491, "beta": 107.31}, "sites": [["Ba", "4i", 0.0143, 0, 0.3927], ["Ba", "4i", 0.1165, 0, 0.9208], ["Ba", "4i", 0.2385, 0, 0.2419], ["Pd", "4i", 0.2958, 0, 0.6201], ["In", "4i", 0.308, 0, 0.46], ["In", "4i", 0.4008, 0, 0.9213], ["In", "4i", 0.4712, 0, 0.7628]], "relaxed_in": "r²SCAN", "starting_structure": "a calculated one from the Alexandria database"}, "values": {"mean_charges_e": {"Ba": 1.14, "Pd": -1.09, "In": -0.78}, "charges_of_unlike_sites_e": {"In1": -0.26, "In2": -1.11, "In3": -0.97}, "mean_basin_volumes_Å3": {"Ba": 32.5, "Pd": 29.3, "In": 40.2}}, "ground_state": {"method": "r²SCAN", "program": "our DFT code", "energy_above_hull_meV_per_atom": 44, "magnetic_order": "none"}, "run_times": {"this_property": ["Our DFT code, r²SCAN single point with Bader charges (14 atoms, 216 k-points): 24 s on 16 vCPUs (AMD EPYC)."]}}